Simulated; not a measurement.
{"conductor": "Co (fcc)", "space_group": "Fm-3m (225)", "shape": "a free-standing (110) film", "atoms_in_the_bare_cut's_repeat": "Co9", "nominal_thickness_nm_at_PBEsol's_lattice": 1.1, "series": ["The (110) films of Co (fcc)", "Conductors' bare films of about 1.15 nm in thickness"], "about": "The ballistic conductance counts the channels that are open along the current, with the atoms at rest. It's the most that this perfect periodic structure could pass, with ideal contacts, and isn't a resistivity: a real line conducts far less once it's longer than a mean free path, and roughness can scatter its surface's states most.", "method": "Plane-wave PAW DFT in VASP, in PBEsol, r²SCAN and RPBE, at 450 eV, with the datasets Co, about 15 Å of vacuum and no dipole correction. The structure is PBEsol's, and in r²SCAN and RPBE it's scaled evenly to that method's own bulk volume, without being relaxed again. The self-consistent run, which gives the work function, has a Gaussian smearing of 0.06 eV, and k-points that span 60 Å or more. In its fixed potential we took the bands and their slopes at 2223 k-points in PBEsol, on a mesh that is 3 times as fine near the Fermi level. Our own script then continued each level linearly across its cell of that mesh, found the chemical potential at 300 K, and averaged the number of open channels over the electrons' energies. The bulk's values are calculated likewise, along the same direction. The nominal thickness is that of a layer that holds the conductor's atoms at the bulk's mean volume for an atom. The excess energy is at 0 K, over as much of the bulk crystal as its atoms make. 1 fΩ m² is 10⁻¹⁵ Ω m², and one quantum is 77.5 µS.", "structure_found_by": "It's a flat cut through the crystal. It keeps PBEsol's bulk lattice along its plane, in the shortest repeat. PBEsol relaxed all its atoms, both as cut and from a shaken start with no symmetry. The shaken one ended no lower, to within 5 meV, so PBEsol then relaxed the other. Longer repeats and other packings weren't searched, so it needn't be the lowest form, and a real film might reconstruct or break up. PBEsol's relaxation has 0.1 eV of smearing, and k-points that span 40 Å or more. With those it also tried a start with parallel moments and one with mixed signs, and larger moments where a start didn't settle. As in the bulk, it was relaxed with moments, and the lowest state was kept. The other methods start from its moments. Each method's final run also started from larger moments, whose state is taken, with no further relaxation, if it's over 3 meV lower. Another magnetic order may be lower still.", "tests": "Our sums gave free electrons' exact conductance within 1% in one, two and three dimensions, but they can miscount at a node or a small gap, usually upwards, unless the mesh there is very fine. Several metals' bulk conductances are within about 1% of those that a second code, our DFT code, gave by another method, and CoSi's and CuAl2's within 3%. A finer mesh moved most tested bulks' by at most about 1%. In seven films, of Cu, Ru, Mo, NiAl, MoP, CoSi and NbAs, a cutoff of 600 eV, 5 Å more vacuum, denser k-points or a finer mesh for the bands moved r²SCAN's conductance by at most 1.1%, its excess energy by 0.4% and its work function by 0.03 eV (0.7%). ", "lab_check": "The conductance hasn't been checked against measurements. The work functions missed our check, on 24 clean faces of ten elements, in films of 1.5 nm or more, against Derry, Kern and Worth's recommended values (as arXiv:1902.07811 quotes them). On average r²SCAN's were 0.28 eV (5.9%) off, PBEsol's 0.20 eV (4.2%) and RPBE's 0.41 eV (8.7%), mostly too low, where our mark was 5%. Their changes between faces were 38 to 43% off, against a mark of 35%, though about 89% had the right sign.", "doubts": ["Some of these results are doubtful; see the notes after them."], "results": {"PBEsol": {"ballistic_conductance_along": {"[1-10]": {"in_quanta_of_2e2_over_h_per_nm_of_width": 19.5, "per_area_of_the_cross_section_per_fOhm_m2": 1.37, "the_bulk's_per_fOhm_m2": 1.66, "over_the_bulk's": 0.823, "quanta_with_the_chemical_potential_shifted_by_eV": {"-0.2": 19.3, "-0.1": 19.8, "+0.1": 20.2, "+0.2": 20.3}, "percent_in_the_up_spin": 42, "conductivity_over_the_bulk's_if_all_states_had_one_lifetime": 0.798}, "[001]": {"in_quanta_of_2e2_over_h_per_nm_of_width": 19.9, "per_area_of_the_cross_section_per_fOhm_m2": 1.4, "the_bulk's_per_fOhm_m2": 1.74, "over_the_bulk's": 0.803, "quanta_with_the_chemical_potential_shifted_by_eV": {"-0.2": 18.2, "-0.1": 19.9, "+0.1": 19.5, "+0.2": 19.2}, "percent_in_the_up_spin": 34, "conductivity_over_the_bulk's_if_all_states_had_one_lifetime": 0.734}}, "density_of_states_at_the_chemical_potential_per_eV_and_atom_of_the_conductor": 1.18, "the_bulk's_density_of_states": 1.17, "work_function_eV": 4.54, "excess_energy_eV_per_atom": 0.34, "excess_energy_per_nominal_surface_J_m2": 2.89, "moments_in_the_atoms'_spheres_muB": {"least": 1.6, "most": 1.82, "sum": 14.98}}, "r²SCAN": {"lengths_scaled_by": 1.0144, "ballistic_conductance_along": {"[1-10]": {"in_quanta_of_2e2_over_h_per_nm_of_width": 18.5, "per_area_of_the_cross_section_per_fOhm_m2": 1.28, "the_bulk's_per_fOhm_m2": 1.3, "over_the_bulk's": 0.987, "quanta_with_the_chemical_potential_shifted_by_eV": {"-0.2": 19.1, "-0.1": 18.9, "+0.1": 18.1, "+0.2": 18.6}, "percent_in_the_up_spin": 48, "conductivity_over_the_bulk's_if_all_states_had_one_lifetime": 0.936}, "[001]": {"in_quanta_of_2e2_over_h_per_nm_of_width": 16.7, "per_area_of_the_cross_section_per_fOhm_m2": 1.16, "the_bulk's_per_fOhm_m2": 1.26, "over_the_bulk's": 0.92, "quanta_with_the_chemical_potential_shifted_by_eV": {"-0.2": 14.9, "-0.1": 15.8, "+0.1": 17.1, "+0.2": 17.4}, "percent_in_the_up_spin": 42, "conductivity_over_the_bulk's_if_all_states_had_one_lifetime": 0.751}}, "density_of_states_at_the_chemical_potential_per_eV_and_atom_of_the_conductor": 0.813, "the_bulk's_density_of_states": 0.623, "work_function_eV": 4.56, "excess_energy_eV_per_atom": 0.329, "excess_energy_per_nominal_surface_J_m2": 2.72, "moments_in_the_atoms'_spheres_muB": {"least": 1.84, "most": 2.0, "sum": 17.09}}, "RPBE": {"lengths_scaled_by": 1.0254, "ballistic_conductance_along": {"[1-10]": {"in_quanta_of_2e2_over_h_per_nm_of_width": 19.2, "per_area_of_the_cross_section_per_fOhm_m2": 1.32, "the_bulk's_per_fOhm_m2": 1.59, "over_the_bulk's": 0.827, "quanta_with_the_chemical_potential_shifted_by_eV": {"-0.2": 19.8, "-0.1": 19.6, "+0.1": 19.6, "+0.2": 19.6}, "percent_in_the_up_spin": 42, "conductivity_over_the_bulk's_if_all_states_had_one_lifetime": 0.838}, "[001]": {"in_quanta_of_2e2_over_h_per_nm_of_width": 19.3, "per_area_of_the_cross_section_per_fOhm_m2": 1.32, "the_bulk's_per_fOhm_m2": 1.64, "over_the_bulk's": 0.805, "quanta_with_the_chemical_potential_shifted_by_eV": {"-0.2": 17.3, "-0.1": 18.8, "+0.1": 19.2, "+0.2": 18.9}, "percent_in_the_up_spin": 34, "conductivity_over_the_bulk's_if_all_states_had_one_lifetime": 0.725}}, "density_of_states_at_the_chemical_potential_per_eV_and_atom_of_the_conductor": 1.21, "the_bulk's_density_of_states": 1.24, "work_function_eV": 4.24, "excess_energy_eV_per_atom": 0.268, "excess_energy_per_nominal_surface_J_m2": 2.17, "moments_in_the_atoms'_spheres_muB": {"least": 1.68, "most": 1.87, "sum": 15.66}}}, "agreement_on_the_conductance_per_area": {"[1-10]": {"range_across_methods_as_percent_of_their_mean": 7, "it_is": "within 3% of the bulk's in at least one method"}, "[001]": {"range_across_methods_as_percent_of_their_mean": 19, "it_is": "below the bulk's in every method"}}, "inside_the_film": {"about": "In PBEsol. The shares of the conductance along [1-10] weigh each state by its projections on the atoms' spheres, which favour d orbitals.", "layers": 9, "spacings_of_the_top_layers_in_the_bulk_and_here_A": [[1.224, 1.063], [1.224, 1.27], [1.224, 1.219]], "percent_of_the_conductance_by_layer_from_the_top": [["Co", 11.3], ["Co", 10.1], ["Co", 12.1], ["Co", 10.7], ["Co", 11.7], ["Co", 10.7], ["Co", 12.1], ["Co", 10.1], ["Co", 11.3]]}, "structure_in_PBEsol": {"repeat_A": [[2.4482, 0.0, 0.0], [0.0, 3.4623, 0.0]], "currents'_directions": {"[1-10]": [1.0, 0.0, 0.0], "[001]": [0.0, 1.0, 0.0]}, "atoms_A": [["Co", 0.0, 0.0, 7.615], ["Co", 1.224, 1.731, 8.678], ["Co", 0.0, 0.0, 9.949], ["Co", 1.224, 1.731, 11.168], ["Co", 0.0, 0.0, 12.4], ["Co", 1.224, 1.731, 13.632], ["Co", 0.0, 0.0, 14.851], ["Co", 1.224, 1.731, 16.122], ["Co", 0.0, 0.0, 17.185]], "their_moments_muB": [1.81, 1.58, 1.63, 1.62, 1.59, 1.62, 1.63, 1.58, 1.81]}, "notes_on_the_results": {"doubts": ["A start with moments didn't settle or gave no result, so a lower magnetic state may be missed."]}, "run_times": ["PBEsol relaxation of a bulk crystal, in VASP, 2 runs (1 atoms): 10 to 25 s each on 16 vCPUs (AMD EPYC).", "PBEsol bands of a bulk crystal, in VASP (1 atoms): 62 s on 16 vCPUs (AMD EPYC).", "r²SCAN relaxation of a bulk crystal, in VASP, 2 runs (1 atoms): 33 to 88 s each on 16 vCPUs (AMD EPYC, Intel Xeon).", "r²SCAN bands of a bulk crystal, in VASP (1 atoms): 615 s on 16 vCPUs (Intel Xeon).", "RPBE relaxation of a bulk crystal, in VASP, 2 runs (1 atoms): 8 to 26 s each on 16 vCPUs (AMD EPYC, Intel Xeon).", "RPBE bands of a bulk crystal, in VASP (1 atoms): 93 s on 16 vCPUs (AMD EPYC).", "PBEsol relaxation of a film, in VASP, 3 runs (9 atoms): 346 to 713 s each on 16 vCPUs (AMD EPYC, Intel Xeon).", "PBEsol single point of a film, in VASP, 4 runs (9 atoms): 180 to 4,031 s each on 16 vCPUs (AMD EPYC, Intel Xeon).", "PBEsol bands of a film, in VASP (9 atoms): 4,630 s on 16 vCPUs (AMD EPYC).", "PBEsol single point of a bulk crystal, in VASP (1 atoms): 150 s on 16 vCPUs (AMD EPYC).", "r²SCAN bands of a film, in VASP (9 atoms): 8,741 s on 16 vCPUs (AMD EPYC).", "r²SCAN single point of a film, in VASP (9 atoms): 3,361 s on 16 vCPUs (AMD EPYC).", "r²SCAN single point of a bulk crystal, in VASP (1 atoms): 495 s on 16 vCPUs (Intel Xeon).", "RPBE bands of a film, in VASP (9 atoms): 4,810 s on 16 vCPUs (AMD EPYC).", "RPBE single point of a film, in VASP (9 atoms): 792 s on 16 vCPUs (AMD EPYC).", "RPBE single point of a bulk crystal, in VASP (1 atoms): 133 s on 16 vCPUs (AMD EPYC)."]}